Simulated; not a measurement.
{"film": "amorphous In–Ga–Zn oxide (In:Ga:Zn = 5:1:3)", "defect": "an oxygen vacancy", "series": "Oxygen vacancies in amorphous In–Ga–Zn oxide (In:Ga:Zn = 5:1:3), from site to site", "method": "Plane-wave PAW DFT in our DFT code, at the one k-point (¼, ¼, ¼) and at the film's own fixed lattice. r²SCAN found the structures, with the middle of a smooth cutoff at 330 eV in the searches and then at 540 eV. HSE06, DD-PBE0 and HISS are single points at those structures, at 510 eV. DD-PBE0 has 1/ε∞ = 0.255 of exact exchange, by the film's calculated ε∞, and HISS is a double range-separated hybrid. An even number of electrons was relaxed without spin, and then tested for a lower magnetic state in r²SCAN, but in the hybrids only at saddles with a narrow gap. \"HSE06, relaxed\" is no single point, but has each structure converged again in HSE06. At each charge DFT relaxed starting structures about the site, and for a full shell that stayed there a learned potential proposed more. The lowest form at the site was taken, which needn't be the lowest in the cell. Where hops were searched, it then settled, step by step, into any lower minimum that it reaches with its electrons kept, either over less than 0.2 eV or, if that minimum is no hop away, by a way no higher than its lowest hop. Values are for the settled form unless they say otherwise. A vacancy lies at that O site of the perfect film which is left over when all O are matched to those by the least movement, so it can move while trapped electrons stay on some of the same metals. An ionised one often settles at another site, and its main level then includes that move. Annealing, which wasn't done, would let an ionised one find lower sites and the glass close up further about it, and so raise its levels. A formation energy has the Fermi level at the conduction edge, counts O from ½O₂ and H from ½H₂ at rest, and has Kumagai and Oba's correction for a charge's images. A level (q/q′) is the Fermi level at which those charges tie. Levels are counted from the same method's conduction edge in the perfect cell, with its atoms at rest, so a negative one is in the gap and a positive one in the band. That edge is at Γ, from a 2×2×2 mesh. Electrons that spread over more than a quarter of the atoms are the band's, and give no value. Atoms' shares and charges, lengths and harmonic wavenumbers are r²SCAN's. A free energy adds the ideal gas and three modes for each atom that comes or goes, and no other change in the film's vibrations or edges. To see whether the glass itself had relaxed, each full shell's form was undone, with any missing O put back in the best of up to 25 holes. A form one hop away wasn't, and may include such a gain. It's the end of one of the lowest few hops, and others may end lower. In, Ga and Zn count as bonded to O within 2.65, 2.35 and 2.5 Å, and to H within 2.45, 2.2 and 2.25. A bond to O is broken or made if it passes that by 0.15 Å on both sides. Coordinates are in Å from the O, the vacant site, the H or the middle of two H.", "film's_making": "The film is modelled by 6 cubic, periodic and stoichiometric cells of 168 atoms, with no surface and no hydrogen of their own. A learned potential cooled each from a melt, at 10 K/ps from 1,900 to 700 K, at no pressure. 2 more of this film's cells were dropped for beginning to crystallise. r²SCAN relaxed the cells to zero pressure, though a cube keeps a shear stress of about 1 GPa, and aged them: it put a vacancy (neutral, and +2) or a proton at each O, or a hydride beside each metal atom, relaxed, undid that and relaxed again, and kept any form that was over 0.04 eV lower with no O–O or metal–metal bond. A wider search can still find lower ones. A sputtered or ALD film isn't made so, and its structure may differ.", "known_errors": "At 34 sites r²SCAN's search was repeated with twice the effort and another seed. Of their 60 forms, 49 kept their energy within 0.05 eV. Seven came out lower, by up to 0.4 eV (about 30% of r²SCAN's gap), and four higher, by up to 0.75. Forms in five compositions were relaxed again in cells eight times as large, in r²SCAN at the lower cutoff and with no new search. Some bare vacancies then gave their electrons to the band, and fell by 0.4 to 1.5 eV (30% of r²SCAN's gap or more), so the small cell can hold forms that a film wouldn't. They were all three neutral ones whose filled level lay within 0.3 eV of the conduction edge, three of 13 from there to 0.7, and seven of nine at +1 within 0.6, but none of 13 deeper forms. With electrons kept at the defect, 39 levels moved by 0.05 eV (root mean square; 4% of that gap), and 81 formation energies by 0.06, but 20 others, in which more than five atoms move over 0.5 Å, by 0.18 (15%). At the same structures, 16 r²SCAN levels differed in VASP by 0.04 eV, and 40 formation energies by 0.07 (root mean squares; 3 and 5% of the gap). From each method's conduction edge, 29 levels lay on average 0.57 eV higher in r²SCAN than in the RPA with G₀W₀'s edge, and 0.40 higher in HSE06 (19 and 14% of G₀W₀'s gap). DD-PBE0's and HISS's differed from the RPA's by 2 and 5% of it (root mean squares), though their gaps are 17% wider. Where the ionised vacancy barely stays at its site, how far it settles depends on the search. ", "lab_check": "We found no measured thermodynamic level or formation energy of this defect in an amorphous film, so those and their trends with composition are unchecked. In crystalline ZnO, each method makes the vacancy deep, with no stable +1 charge, as is observed. Its filled level's depth there was 32% (1.0 eV) less than its absorption peak's energy in HSE06, which misses our bar of 0.8 eV, and 9 to 11% less in DD-PBE0 and HISS. With no bar set, 53 neutral vacancies' filled levels in amorphous InGaZnO₄ were compared with the mean optical depths of states in two sorts of transistor, which were put down to vacancies only by comparison with DFT. On average HSE06's were 17 and 31% too shallow, DD-PBE0's 36 and 13% too deep, and HISS's within 15%. HSE06's gap of amorphous InGaZnO₄ is 21% under measured ones, and DD-PBE0's and HISS's are 8 to 9% over.", "cell": {"atoms": "In40 Ga8 Zn24 O96", "side_Å": 12.97, "film's_density_g/cm³": 6.31}, "site": "cell 2, site 94 (In3), an O that was chosen at random, apart from its cell's others, but its defect then led to a lower form of the cell, in which it needn't be a typical one", "that_O_in_the_perfect_film": {"its_metals_(and_how_many_O_each_has)": "In at 2.06 Å (6 O), In at 2.17 Å (6 O), In at 2.32 Å (6 O)", "Bader_charge_e": -1.27, "electron's_potential_energy_over_the_mean_at_O_eV": 0.59, "atoms_within_3.5_Å_xyz": "O 0.00 0.00 0.00; In 0.91 -1.85 0.07; In -0.11 1.17 -1.83; In -2.23 -0.54 0.28; O -2.18 1.29 -0.82; Zn -0.66 -0.45 2.62; O -1.46 -2.45 -0.39; In -1.30 2.52 0.72; O -2.01 0.99 1.93; O 0.63 -1.87 2.28; O 0.29 3.02 -0.62; O -0.98 -0.49 -3.00; O 0.77 -2.56 -2.10"}, "cell's_gap_eV": {"r²SCAN": 1.07, "HSE06": 2.11, "DD-PBE0": 2.85, "HISS": 3.06, "HSE06, relaxed": 2.17}, "calculated_static_permittivity_in_the_correction": 14.3, "charges": [{"charge": "+2", "starting_structures": "26, of which 2 went to another place or bonding", "film's_change": {"furthest_move": "O by 0.69 Å", "move_over_0.5_Å": "1 O", "bonds_broken": "2 In–O and 1 Zn–O", "bonds_made": "1 In–O and 1 Zn–O"}, "atoms_within_3.5_Å_xyz": "In 0.93 -2.07 0.06; O -1.96 1.11 -0.84; O -1.36 -2.12 -0.32; In -0.10 1.43 -2.12; In -2.54 -0.52 0.43; O 0.61 -1.70 2.09; Zn -0.78 -0.49 2.75; In -1.35 2.52 0.71; O -2.06 0.96 1.90; O 0.31 2.93 -0.61; O -0.70 -0.43 -2.92; O 3.20 0.94 -0.54; O 0.81 -2.63 -1.99", "formation_energy_eV": {"r²SCAN": 2.27, "HSE06": 2.35, "DD-PBE0": 3.01, "HISS": 3.32, "HSE06, relaxed": 2.39}, "of_which_the_images'_correction_in_r²SCAN_eV": 0.38, "a_lower_form_one_hop_away": {"hop": "the vacancy moves", "barrier_in_r²SCAN_eV": 0.52, "formation_energy_eV": {"r²SCAN": 1.83, "HSE06": 1.87, "DD-PBE0": 2.53, "HISS": 2.8, "HSE06, relaxed": 1.89}}}, {"charge": "+1", "starting_structures": "4, of which 4 gave electrons to the conduction band", "no_form": "r²SCAN found none here, and the hybrids weren't tried."}, {"charge": "0", "starting_structures": "77, of which 66 gave electrons to the conduction band and 3 went to another place or bonding", "trapped_electrons": {"of_the_highest_filled_level": "In with 5 O has 16% (and gains 0.50 e), Zn with 3 O has 14% (and gains 0.35 e), In with 5 O has 4% (and gains 0.10 e)", "closest_of_those_metals": "In–Zn at 2.84 Å, against 3.31 in the perfect film"}, "film's_change": {"furthest_move": "Zn by 1.29 Å", "move_over_0.5_Å": "1 Zn", "bonds_broken": "2 Zn–O", "bonds_made": "1 Zn–O"}, "atoms_within_3.5_Å_xyz": "In 0.84 -1.82 0.04; Zn 0.50 -0.01 2.19; O -1.93 1.11 -0.80; In -0.07 1.31 -1.99; In -2.40 -0.52 0.58; O -1.43 -2.20 -0.40; In -1.29 2.55 0.73; O 0.34 2.98 -0.62; O 0.64 -1.92 2.30; O -2.10 1.11 1.95; O -0.84 -0.44 -3.00; O 0.75 -2.59 -2.12; O 3.29 0.98 -0.55", "trapped_electrons'_Kohn–Sham_level_eV": {"r²SCAN": -0.03, "HSE06": -0.36, "DD-PBE0": -0.99, "HISS": -0.63}, "formation_energy_eV": {"r²SCAN": 3.96, "HSE06": 3.79, "DD-PBE0": 3.85, "HISS": 4.36}}], "level_(+2/0)_from_the_conduction_edge_eV": {"r²SCAN": 0.84, "HSE06": 0.72, "DD-PBE0": 0.42, "HISS": 0.52}, "that_level_with_the_lower_forms_one_hop_away_eV": {"r²SCAN": 1.06, "HSE06": 0.96, "DD-PBE0": 0.66, "HISS": 0.78}, "stable_charge_at_the_conduction_edge,_before_any_hop": {"r²SCAN": "+2", "HSE06": "+2", "DD-PBE0": "+2", "HISS": "+2"}, "those_methods_agree_on_it": true, "notes": ["Adding this defect and undoing it lowered the cell by 0.50 eV in r²SCAN, so the search began again from the lower cell, in which the chosen O may have moved, and all values are counted from that.", "At charge 0, in r²SCAN, the highest filled level lies over the conduction edge or within 0.3 eV of it, so in a larger cell the band may take its electrons.", "At charge 0, relaxing in HSE06 led to another structure, with a move of 1.4 Å, so that has no value.", "At charge 0, r²SCAN's search found a way under 0.2 eV high on which it gives electrons to the conduction band.", "At charge 0, the first starts gave no form, so further ones moved metals or an O by 1 to 3 Å, and how fast this one arises is unknown.", "At charge 0, a start in which the vacancy went to another site lay 0.7 eV lower in the search."], "note_on_the_runs": "A run of rough relaxations has up to four, with the time of all and the steps of the longest.", "run_times": ["rough r²SCAN relaxations of a search, in our DFT code, 50 runs (167 to 168 atoms): 31 to 650 s each on 8 vCPUs (AMD EPYC).", "relaxations with a learned potential, and not DFT, 4 runs (167 atoms): 6 to 9 s each on one shared H100.", "r²SCAN relaxation and single point, in our DFT code, 5 runs (167 to 168 atoms): 174 to 330 s each on 8 vCPUs (AMD EPYC, Intel Xeon).", "rough r²SCAN relaxations of a search, in our DFT code, 18 runs (167 to 168 atoms): 102 to 1,896 s each on 4 vCPUs (AMD EPYC, Intel Xeon).", "single points in HSE06, DD-PBE0, HISS, with the search for lower states, in our DFT code, 2 runs (167 to 168 atoms): 41 to 70 s each on one H200.", "HSE06 relaxation and single point, in our DFT code, 2 runs (167 to 168 atoms): 33 s each on one H200.", "single points in HSE06, DD-PBE0, HISS, with the search for lower states, in our DFT code (167 atoms): 51 s on one H100.", "HSE06 relaxation and single point, in our DFT code (167 atoms): 26 s on one H100.", "the molecule O₂ in each method, in our DFT code (2 atoms): 43 s on one H200.", "r²SCAN force constants by finite differences, in our DFT code (168 atoms): 271 s on 8 vCPUs (AMD EPYC).", "single points in r²SCAN, HSE06, DD-PBE0, HISS, with the search for lower states, in our DFT code (168 atoms): 139 s on one H200.", "single points in HSE06, with the search for lower states, in our DFT code (168 atoms): 35 s on one H200."]}